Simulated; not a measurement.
{"title": "Selective deposition: binding and first reactions of Ru(PhEt)(Et-chd) [(1-ethyl-1,4-cyclohexadiene)(ethylbenzene)ruthenium] on 4H-SiC(0001), with one OH on each top Si atom", "notation": "A star marks what is bound to the surface. ·H marks a molecule or ligand that has taken up a hydrogen. PhEt is ethylbenzene and Et-chd is 1-ethyl-1,4-cyclohexadiene.", "series": [{"series": "Selective deposition: Ru(PhEt)(Et-chd) [(1-ethyl-1,4-cyclohexadiene)(ethylbenzene)ruthenium] on each surface", "what_changes": "the surface"}, {"series": "Selective deposition: each precursor on 4H-SiC(0001), with one OH on each top Si atom", "what_changes": "the precursor"}], "method": {"slab": "The slab was cut from the bulk crystal, with 4 bilayers and an H-capped back. The lowest bilayer and its H are held. The best arrangements from annealing with the learned potential PET-MAD-S were at most 0.01 eV lower in DFT. For this record DFT relaxed all but the 36 held atoms of the slab's 132 (Si₄₈C₄₈H₂₄O₁₂), in a periodic cell of 10.65 by 10.65 Å at 120° (0.98 nm²) that is 35 Å high.", "dft": "Plane-wave PAW DFT, with a cutoff of 540 eV (around which the plane waves fade out), the Γ point alone, Gaussian smearing of 0.01 eV and a dipole correction. Each gas is one molecule in a box, at the same cutoff. Structures were converged on r²SCAN+rVV10's own forces, to 0.03 eV/Å unless a doubt says otherwise, by our optimiser, in which a learned potential only chooses the next point. Each energy is then a single point with a search for lower electronic states, magnetic ones included. The values in HSE06-D3(BJ), optB88-vdW, rev-vdW-DF2 and ωB97M-V are such single points on r²SCAN+rVV10's structures, and not those methods' own minima or saddles. ωB97M-V was run only where r²SCAN+rVV10 gives the slab a gap of over 1.2 eV in all the states concerned.", "search_for_poses": "Poses of the whole molecule were proposed by the learned potential PET-MAD-S 1.6.0 and another learned potential, from 240 starts and by brief heating. DFT relaxed 6 of the lowest. The bound state is the lowest that stayed whole, of those and of the reactions' own starts, and a lower one may exist.", "search_for_reactions": "The sorts of reaction were chosen by rule, from the molecule's groups and the face's sites. Each was searched with the potential PET-MAD (PET-MAD-S 1.6, learned from r²SCAN without spin), with D3(BJ) added, from many docked starts at a few sites of each kind and from the lowest poses, by climbing from half-made bonds and by driving them. A second search with a learned potential proposed further paths. DFT followed the likeliest paths of the likeliest sorts, going by their tops and by how firmly their products are held. A product is its own path's, where one was joined, and a lower one may lie at another site. A saddle has a negative curvature in DFT, and was followed down on both sides. No barrier was searched for between the gas, the bound state and a path's own start. A lower path, or another reaction altogether, may exist.", "warnings": "The optimiser's points go through the program's interface for dynamics, which can warn of a trajectory's energy whenever the search jumps to an unrelated structure. A real change of electronic state at a given structure shows against its single point, and is then listed as a doubt.", "states": "All of these are r²SCAN+rVV10's, unless a key names another method. An atom's number is its place in the cell, and a bonded neighbour is any atom within about 1.3 times the sum of the covalent radii, which at a saddle can be a mere contact. Energies count from the surface before the step, with any arriving gas far away. An imaginary wavenumber is from DFT's curvature along a direction that the optimiser's model gave, so its size is a lower limit. A slab's gap and edges are those of the whole thin slab at its k-points, surface states and underside included, so they aren't the material's own. Where a molecule has no bound empty level, its LUMO is a state of its box. The dipole is the whole cell's, and is positive where its positive end is on top. Positions are those of the molecule and the atoms that hold it, with the vacuum along +z."}, "known_errors": ["This method's transition states missed our check against measurements: r²SCAN+rVV10 put 18 of 19, mostly of small molecules on silicon and metals, lower against the gas than experiments do, and was off by 0.38 eV on average (76% of their mean size, or 3.7 decades in a rate at 250 °C), and rev-vdW-DF2 by 0.30 eV (59%). A second check judged r²SCAN+rVV10's mean errors by pass marks that we fixed beforehand. Its measurements are mostly of small molecules, and its desorptions mostly of weakly bound ones, near 200 K. The 55 free-energy barriers to desorption from metals were 22% off, mostly too high, which passes, but is no better than guessing one value for all (rev-vdW-DF2 was 30% off, mostly too low, and misses). Without Au and Ag r²SCAN+rVV10's error is 32%, which would miss. The 31 on bare oxides and graphite were 18% off, which passes (rev-vdW-DF2 was 29% off, and misses). The 20 prefactors of desorption were 1.5 decades off, mostly too high, which only just passes, but is no better than guessing one value for all. The 16 free-energy barriers to a first reaction on metals were 26% off, mostly too low, which misses (rev-vdW-DF2 was 26% off, mostly too low, and misses). The 14 free-energy barriers to a layer's decomposition on metals were 51% off, mostly too high, which misses, and is no better than guessing one value for all (rev-vdW-DF2 was 50% off, and misses). The worst was four times too high, in a perfect layer that left its fragments no free site, and 3 more layers gave no value. The 10 chances that a precursor reacts at a collision were 4.2 decades off, too high in 8, which misses, and is no better than guessing one value for all (rev-vdW-DF2 was 4.0 decades off, too high in 8, and misses). About half of those references are our estimates from the dose that saturates a face, whereas the calculation is for its best site. The 12 chances that H₂ or CH₄ reacts at a collision with a metal were 1.6 decades off, too high in 12, which passes (rev-vdW-DF2 was 1.0 decades off, too high in 10, and passes). The 43 full layers' densities were 27% off, which misses. On metals the outcome was right for 42 of 43 molecules that react on heating, and 18 of 27 that leave whole, which misses. Another 5 of its slowest cases hadn't ended. No rate was checked for a precursor of Mo, Ru or Hf, on a native oxide, or for any precursor on a layer.", "In r²SCAN+rVV10, 39 bound states moved by 0.02 eV on average (1% of the binding), and by 0.2 eV at most. The tops of 34 fastest reactions moved by 0.11 eV (11% of the barrier): four were lower by 0.1 to 0.5 eV, and three were higher, the worst by 0.8 and 1.2 eV. Once a slower reaction's top fell by 0.5 eV, which made it the fastest. Both searches share their potentials and their rules for sites, so they can miss the same path.", "Outside the rates, energies are electronic ones, extrapolated to no smearing, with no zero-point, thermal or entropy terms and no spin–orbit coupling. They hold for this slab and coverage, and the slab's size wasn't varied for this case.", "The face is one ideal slab, without steps, defects or impurities other than any that its description names, and it carries one such molecule in each cell.", "These are calculated steps on ideal slabs, and no forecast of whether or where a film grows, even where the methods agree. A rule that we built on such steps called 22 of 50 published cases of selective deposition rightly (44%), where always saying “no selectivity” gets 25."], "doubts": ["The full, ordered layer is an idealised ending. It ends on a hexagonally stacked bilayer, which is one of this polytype's two sorts of terrace.", "Some of these results are doubtful; see the notes after them."], "binding": {"value": {"quantity": "adsorption energy, which is negative where it binds. With its sign turned it's the barrier to desorption, if none lies in the way of adsorption", "eV": {"r²SCAN+rVV10": -0.9, "HSE06-D3(BJ)": -0.93, "optB88-vdW": -1.14, "rev-vdW-DF2": -0.77}, "agreement": "The slab's 4 methods with dispersion agree on the sign, and span 0.37 eV, or 41% of r²SCAN+rVV10's value."}, "relaxed_poses_above_the_lowest_in_r²SCAN+rVV10_eV": "0.00, 0.05, 0.08, 0.12, 0.13, 0.15. These are the relaxations' own energies, before any search for a lower magnetic state.", "held_by": "no bond or hydrogen bond, going by distances", "shortest_distances_Å": {"its H to the face's H": 2.04}, "its_most_stretched_bond": "Ru–C, by 3%", "states": {"the surface alone": {"bonded_neighbours_Å": {"O115": "H116 0.97, Si88 1.65", "H116": "O115 0.97"}, "bader_charges_e": {"O115": -1.46, "H116": 0.63}, "gap_eV": {"r²SCAN+rVV10": 2.78, "HSE06-D3(BJ)": 3.37}, "band_edges_from_the_vacuum_eV": {"r²SCAN+rVV10": {"highest_filled": -5.78, "lowest_empty": -3.0}, "HSE06-D3(BJ)": {"highest_filled": -6.28, "lowest_empty": -2.91}}, "dipole_e_Å": -0.86}, "the free molecule": {"bonded_neighbours_Å": {"Ru133": "10 C at 2.15 to 2.27", "H147": "C137 1.08", "H165": "C155 1.09"}, "bader_charges_e": {"Ru133": 0.64, "H147": 0.02, "H165": 0.0}, "homo_lumo_gap_eV": {"r²SCAN+rVV10": 3.07, "HSE06-D3(BJ)": 3.81}}, "the bound molecule": {"bonded_neighbours_Å": {"O115": "H116 0.97, Si88 1.65", "H116": "O115 0.97", "Ru133": "10 C at 2.14 to 2.28", "H147": "C137 1.08", "H165": "C155 1.08"}, "bader_charges_e": {"O115": -1.46, "H116": 0.63, "Ru133": 0.64, "H147": 0.06, "H165": 0.01, "sum over the atoms from the gas": 0.02}, "gap_eV": {"r²SCAN+rVV10": 1.11, "HSE06-D3(BJ)": 1.59}, "dipole_e_Å": -0.86}}, "vibrations": {"method": "r²SCAN+rVV10, harmonic, with imaginary wavenumbers written as negative", "moving_atoms": "C16H22Ru", "zero_point_energy_less_the_reactants_eV": 0.02, "wavenumbers_per_cm": [3192, 3181, 3170, 3160, 3159, 3151, 3140, 3120, 3093, 3090, 3089, 3081, 3052, 3050, 3042, 3026, 3014, 3010, 3010, 2987, 2881, 2874, 1544, 1506, 1497, 1495, 1491, 1487, 1483, 1479, 1473, 1468, 1464, 1459, 1439, 1429, 1392, 1390, 1384, 1358, 1333, 1330, 1328, 1321, 1297, 1273, 1261, 1248, 1215, 1211, 1172, 1155, 1154, 1149, 1113, 1092, 1081, 1073, 1071, 1044, 1031, 1018, 1013, 1001, 976, 969, 954, 946, 944, 924, 919, 908, 896, 889, 874, 815, 806, 792, 789, 788, 769, 700, 675, 631, 616, 586, 568, 528, 489, 462, 427, 411, 402, 389, 372, 369, 324, 303, 277, 260, 254, 228, 220, 206, 171, 138, 122, 115, 88, 66, 64, 50, 49, 41, 36, 20, 7]}, "positions_Å": "Si88 5.34 12.28 15.26; O115 5.46 12.22 16.90; H116 4.65 11.95 17.37; Ru133 5.24 11.94 21.16; C134 4.73 16.56 20.20; C135 4.21 15.14 20.41; C136 5.30 14.18 20.79; C137 6.07 13.54 19.79; C138 7.09 12.61 20.15; C139 7.44 12.41 21.51; C140 6.68 13.04 22.51; C141 5.59 13.87 22.15; H142 5.17 16.96 21.13; H143 5.51 16.58 19.43; H144 3.93 17.23 19.90; H145 3.73 14.79 19.49; H146 3.44 15.13 21.19; H147 5.83 13.70 18.75; H148 7.63 12.09 19.37; H149 8.25 11.73 21.77; H150 6.90 12.86 23.56; H151 4.97 14.30 22.93; C152 5.96 7.58 20.05; C153 6.32 9.03 20.38; C154 5.11 9.81 20.80; C155 4.32 10.50 19.84; C156 2.90 10.85 20.20; C157 3.16 11.55 21.51; C158 3.93 10.86 22.48; C159 4.41 9.48 22.10; H160 6.83 7.01 19.71; H161 5.55 7.07 20.92; H162 5.21 7.53 19.25; H163 6.78 9.51 19.50; H164 7.08 9.04 21.17; H165 4.64 10.50 18.80; H166 2.20 9.99 20.25; H167 2.48 11.56 19.48; H168 2.54 12.40 21.81; H169 3.91 11.16 23.52; H170 5.14 9.11 22.83; H171 3.62 8.71 22.02"}, "reactions": [{"sort": "loss of its Et-chd to the gas", "equation": "Ru(PhEt)(Et-chd) → Ru(PhEt)* + Et-chd, with further changes of bonds", "outcome": "DFT joined no sound path from the reactants to the product. Nor did it find a saddle near the proposed top. The product has a lower form, which DFT relaxed from another start, and the way to it wasn't calculated.", "doubts": ["Some of these results are doubtful; see the notes after them."], "values": [{"quantity": "barrier, from the bound molecule to the constrained top", "eV": {"r²SCAN+rVV10": 2.77, "HSE06-D3(BJ)": 2.75, "optB88-vdW": 2.62, "rev-vdW-DF2": 2.82}, "agreement": "The slab's 4 methods with dispersion span 0.20 eV, or 7% of r²SCAN+rVV10's value."}, {"quantity": "energy of the constrained top, from the reactants apart", "eV": {"r²SCAN+rVV10": 1.87, "HSE06-D3(BJ)": 1.82, "optB88-vdW": 1.48, "rev-vdW-DF2": 2.05}, "agreement": "The slab's 4 methods with dispersion agree on the sign, and span 0.57 eV, or 30% of r²SCAN+rVV10's value."}, {"quantity": "reaction energy with the by-product in the gas, from the reactants apart", "eV": {"r²SCAN+rVV10": 1.78, "HSE06-D3(BJ)": 1.8, "optB88-vdW": 1.59, "rev-vdW-DF2": 1.89, "ωB97M-V": 1.69}, "agreement": "The slab's 5 methods with dispersion agree on the sign, and span 0.30 eV, or 17% of r²SCAN+rVV10's value."}, {"quantity": "the same, with the product in its settled form", "eV": {"r²SCAN+rVV10": 0.73, "HSE06-D3(BJ)": 0.76, "optB88-vdW": 0.6, "rev-vdW-DF2": 0.93, "ωB97M-V": 0.61}, "agreement": "The slab's 5 methods with dispersion agree on the sign, and span 0.33 eV, or 45% of r²SCAN+rVV10's value."}], "states": [{"state": "the constrained top", "lengths_Å": {"Ru133–O113": 2.26, "Ru133–C154": 3.98, "Ru133–C155": 3.15, "Ru133–C157": 4.72, "Ru133–C158": 5.32}, "bonded_neighbours_Å": {"O113": "H114 0.98, Si87 1.69, Ru133 2.26", "Ru133": "C141 2.10, C140 2.10, C136 2.15, C137 2.15, C138 2.43, C139 2.44, O113 2.26", "C154": "C155 1.34, C153 1.50, C159 1.50", "C155": "H165 1.09, C154 1.34, C156 1.50", "C157": "H168 1.09, C158 1.33, C156 1.49", "C158": "H169 1.09, C157 1.33, C159 1.50"}, "bader_charges_e": {"O113": -1.45, "Ru133": 0.42, "C154": -0.03, "C155": -0.06, "C157": -0.04, "C158": -0.04}, "gap_eV": {"r²SCAN+rVV10": 0.81, "HSE06-D3(BJ)": 1.25}, "dipole_e_Å": -0.68}, {"state": "the surface after the step", "is": "a minimum", "lengths_Å": {"Ru133–O125": 2.24}, "bonded_neighbours_Å": {"O125": "H126 0.98, Si93 1.70, Ru133 2.24", "Ru133": "H132 1.56, C139 2.10, C138 2.10, C140 2.13, C137 2.13, O123 2.21, O125 2.24"}, "bader_charges_e": {"O125": -1.43, "Ru133": 0.84}, "gap_eV": {"r²SCAN+rVV10": 2.17, "HSE06-D3(BJ)": 2.92}, "band_edges_from_the_vacuum_eV": {"r²SCAN+rVV10": {"highest_filled": -4.63, "lowest_empty": -2.47}, "HSE06-D3(BJ)": {"highest_filled": -5.22, "lowest_empty": -2.3}}, "dipole_e_Å": -0.57, "other_bonds_since_the_reactants": "O123–Ru133 and H132–Ru133 formed, and O131–H132 parted"}, {"state": "the settled product", "bonded_neighbours_Å": {"O125": "H126 0.98, Si93 1.69, Ru133 2.26", "Ru133": "H132 1.54, O123 2.09, O125 2.26, C139 2.09, C138 2.11, C140 2.12, C137 2.15"}, "bader_charges_e": {"O125": -1.43, "Ru133": 0.94}, "gap_eV": {"r²SCAN+rVV10": 1.97, "HSE06-D3(BJ)": 2.78}, "dipole_e_Å": -0.57}], "positions_Å": {"the constrained top": "Si87 -5.32 9.21 15.25; O113 -5.32 9.06 16.93; H114 -6.16 8.63 17.20; Ru133 -4.70 9.86 18.95; C134 -4.60 13.71 19.82; C135 -4.42 12.63 20.87; C136 -5.02 11.29 20.53; C137 -4.45 10.10 21.08; C138 -5.13 8.84 21.12; C139 -6.28 8.67 20.38; C140 -6.71 9.78 19.57; C141 -6.19 11.11 19.74; H142 -4.18 13.37 18.87; H143 -5.66 13.94 19.66; H144 -4.11 14.64 20.12; H145 -4.85 12.96 21.82; H146 -3.35 12.48 21.06; H147 -3.50 10.18 21.59; H148 -4.68 8.01 21.66; H149 -6.80 7.72 20.32; H150 -7.52 9.65 18.87; H151 -6.67 11.93 19.21; C152 0.74 11.19 19.96; C153 -0.74 10.90 20.21; C154 -1.03 9.45 20.44; C155 -1.83 8.75 19.62; C156 -2.19 7.31 19.83; C157 -1.85 6.84 21.20; C158 -1.05 7.51 22.03; C159 -0.42 8.82 21.66; H160 0.90 12.24 19.72; H161 1.35 10.94 20.83; H162 1.09 10.59 19.12; H163 -1.35 11.25 19.36; H164 -1.08 11.47 21.08; H165 -2.23 9.24 18.74; H166 -1.70 6.68 19.08; H167 -3.27 7.17 19.64; H168 -2.27 5.88 21.52; H169 -0.82 7.11 23.01; H170 -0.49 9.52 22.50; H171 0.66 8.68 21.51", "the surface after the step": "Si87 -5.33 9.22 15.24; O113 -5.34 9.12 16.90; H114 -4.68 8.49 17.23; O123 -7.89 7.76 16.92; O125 -10.68 9.26 16.93; H132 -8.67 9.69 18.22; Ru133 -9.36 8.31 18.48; C134 -12.01 4.55 19.88; C135 -12.14 6.06 19.89; C136 -10.85 6.82 19.96; C137 -10.89 8.28 19.97; C138 -9.78 9.07 20.39; C139 -8.50 8.45 20.38; C140 -8.43 7.09 19.95; C141 -9.60 6.24 19.95; H142 -11.43 4.19 19.03; H143 -11.53 4.19 20.79; H144 -12.99 4.08 19.80; H145 -12.75 6.38 20.74; H146 -12.69 6.41 19.00; H147 -11.85 8.77 19.84; H148 -9.89 10.12 20.61; H149 -7.60 9.02 20.58; H150 -7.46 6.64 19.81; H151 -9.49 5.17 19.86"}, "notes_on_the_results": {"doubts": ["Its top is no saddle, but a structure on the way that stands in for one, so it's rough.", "By the surface after the step, O131–H132 parted too. The energies include that."]}}, {"sort": "addition of the face's O–H to its Et-chd ligand and its Ru", "equation": "O–H* + Ru(PhEt)(Et-chd) → O–Ru(PhEt)(Et-chd·H)*", "reacting_bonds": {"where_the_path's_search_began": "at an OH bonded to one Si, with that group's own hydrogen", "bonds_to_form": ["H114–C155", "Ru133–O113"], "bonds_to_break": ["O113–H114"], "bonds_free_to_break_or_stay": ["Ru133–C155"]}, "outcome": "Two saddles were found on the path.", "doubts": ["Some of these results are doubtful; see the notes after them."], "values": [{"quantity": "barrier, from the bound molecule to the highest saddle", "eV": {"r²SCAN+rVV10": 2.01, "HSE06-D3(BJ)": 2.12, "optB88-vdW": 1.91, "rev-vdW-DF2": 2.02}, "agreement": "The slab's 4 methods with dispersion span 0.21 eV, or 10% of r²SCAN+rVV10's value."}, {"quantity": "energy of the highest saddle, from the reactants apart", "eV": {"r²SCAN+rVV10": 1.11, "HSE06-D3(BJ)": 1.19, "optB88-vdW": 0.76, "rev-vdW-DF2": 1.24}, "agreement": "The slab's 4 methods with dispersion agree on the sign, and span 0.48 eV, or 43% of r²SCAN+rVV10's value."}, {"quantity": "reaction energy with all the products on the surface, from the reactants apart", "eV": {"r²SCAN+rVV10": 0.42, "HSE06-D3(BJ)": 0.5, "optB88-vdW": 0.09, "rev-vdW-DF2": 0.63}, "agreement": "The slab's 4 methods with dispersion agree on the sign, and span 0.54 eV, or 129% of r²SCAN+rVV10's value."}], "notes": ["Where two minima follow each other on the path, the saddle between them wasn't located. They can differ in conformation or in bonding."], "states": [{"state": "saddle 2", "is": "a saddle", "energy_eV": 1.11, "lengths_Å": {"H114–C155": 1.45, "Ru133–O113": 2.45, "O113–H114": 1.35, "Ru133–C155": 2.14}, "angles_deg": {"O113–H114–C155": 163, "Ru133–C155–H114": 57, "H114–O113–Ru133": 47, "C155–Ru133–O113": 74}, "imaginary_wavenumber_per_cm": 1087, "bonded_neighbours_Å": {"O113": "Si87 1.63", "H114": "Ru133 1.83", "Ru133": "H114 1.83, C157 2.09, C154 2.09, C158 2.11, C155 2.14, C138 2.29, C137 2.32", "C155": "H165 1.09, C154 1.46, C156 1.53, Ru133 2.14"}, "bader_charges_e": {"O113": -1.49, "H114": 0.34, "Ru133": 0.67, "C155": -0.22, "sum over the atoms from the gas": 0.4}, "gap_eV": {"r²SCAN+rVV10": 1.76, "HSE06-D3(BJ)": 2.45}, "dipole_e_Å": -0.55, "other_bonds_since_the_reactants": "Ru133–C136, Ru133–C139, Ru133–C140 and Ru133–C141 parted"}, {"state": "the path's end", "is": "a minimum", "energy_eV": 0.42, "lengths_Å": {"H114–C155": 1.16, "Ru133–O113": 2.16, "O113–H114": 2.57, "Ru133–C155": 2.28}, "bonded_neighbours_Å": {"O113": "Si87 1.61, Ru133 2.16", "H114": "C155 1.16, Ru133 1.92", "Ru133": "H114 1.92, C154 2.09, C157 2.13, C158 2.18, C137 2.20, C138 2.23, C155 2.28, O113 2.16", "C155": "H165 1.09, H114 1.16, C154 1.49, C156 1.53, Ru133 2.28"}, "bader_charges_e": {"O113": -1.52, "H114": 0.03, "Ru133": 0.86, "C155": -0.04, "sum over the atoms from the gas": 0.75}, "gap_eV": {"r²SCAN+rVV10": 2.1, "HSE06-D3(BJ)": 2.87}, "dipole_e_Å": -0.42, "other_bonds_since_the_reactants": "H114–Ru133 formed, and Ru133–C136, Ru133–C139, Ru133–C140 and Ru133–C141 parted"}], "notes_on_the_results": {"doubts": ["In saddle 2 the molecule comes within 2.5 Å of its periodic image, so the values are those of a crowded layer."]}}, {"sort": "addition of the face's O–H to its PhEt ligand and its Ru", "equation": "O–H* + Ru(PhEt)(Et-chd) → O–Ru(Et-chd)(PhEt·H)*", "reacting_bonds": {"where_the_path's_search_began": "at an OH bonded to one Si, with that group's own hydrogen", "bonds_to_form": ["H114–C137", "Ru133–O113"], "bonds_to_break": ["O113–H114"], "bonds_free_to_break_or_stay": ["Ru133–C137"]}, "outcome": "Two saddles were found on the path.", "doubts": ["Some of these results are doubtful; see the notes after them."], "values": [{"quantity": "barrier, from the bound molecule to the highest saddle", "eV": {"r²SCAN+rVV10": 2.24, "HSE06-D3(BJ)": 2.41, "optB88-vdW": 2.18, "rev-vdW-DF2": 2.28}, "agreement": "The slab's 4 methods with dispersion span 0.23 eV, or 10% of r²SCAN+rVV10's value."}, {"quantity": "energy of the highest saddle, from the reactants apart", "eV": {"r²SCAN+rVV10": 1.34, "HSE06-D3(BJ)": 1.48, "optB88-vdW": 1.03, "rev-vdW-DF2": 1.5}, "agreement": "The slab's 4 methods with dispersion agree on the sign, and span 0.47 eV, or 35% of r²SCAN+rVV10's value."}, {"quantity": "reaction energy with all the products on the surface, from the reactants apart", "eV": {"r²SCAN+rVV10": 0.67, "HSE06-D3(BJ)": 0.8, "optB88-vdW": 0.41, "rev-vdW-DF2": 0.91}, "agreement": "The slab's 4 methods with dispersion agree on the sign, and span 0.50 eV, or 75% of r²SCAN+rVV10's value."}], "notes": ["Where two minima follow each other on the path, the saddle between them wasn't located. They can differ in conformation or in bonding."], "states": [{"state": "saddle 2", "is": "a saddle", "energy_eV": 1.34, "lengths_Å": {"H114–C137": 1.36, "Ru133–O113": 2.91, "O113–H114": 1.35, "Ru133–C137": 2.33}, "angles_deg": {"O113–H114–C137": 163, "Ru133–C137–H114": 62, "H114–O113–Ru133": 41, "C137–Ru133–O113": 60}, "imaginary_wavenumber_per_cm": 1065, "bonded_neighbours_Å": {"O113": "Si87 1.61", "H114": "C137 1.36", "Ru133": "C138 2.11, C157 2.12, C158 2.13, C154 2.15, C155 2.15, C137 2.33", "C137": "H147 1.10, H114 1.36, C136 1.47, C138 1.48, Ru133 2.33"}, "bader_charges_e": {"O113": -1.51, "H114": 0.38, "Ru133": 0.75, "C137": -0.26, "sum over the atoms from the gas": 0.37}, "gap_eV": {"r²SCAN+rVV10": 2.06, "HSE06-D3(BJ)": 2.55}, "dipole_e_Å": -0.62, "other_bonds_since_the_reactants": "Ru133–C136, Ru133–C139, Ru133–C140 and Ru133–C141 parted"}, {"state": "the path's end", "is": "a minimum", "energy_eV": 0.67, "lengths_Å": {"H114–C137": 1.09, "Ru133–O113": 2.25, "O113–H114": 2.66, "Ru133–C137": 3.18}, "bonded_neighbours_Å": {"O113": "Si87 1.61, Ru133 2.25", "H114": "C137 1.09", "Ru133": "C157 2.13, C158 2.13, C155 2.14, C138 2.15, C154 2.21, O113 2.25, O115 2.35, O131 2.37", "C137": "H114 1.09, H147 1.10, C136 1.50, C138 1.52"}, "bader_charges_e": {"O113": -1.52, "H114": -0.01, "Ru133": 0.96, "C137": 0.05, "sum over the atoms from the gas": 0.73}, "gap_eV": {"r²SCAN+rVV10": 1.57, "HSE06-D3(BJ)": 2.0}, "dipole_e_Å": -0.82, "other_bonds_since_the_reactants": "O115–Ru133 and O131–Ru133 formed, and Ru133–C136, Ru133–C139, Ru133–C140 and Ru133–C141 parted"}], "notes_on_the_results": {"doubts": ["In saddle 2 the molecule comes within 2.1 Å of its periodic image, so the values are those of a crowded layer."]}}], "rates": {"about": "Rates are by transition-state theory, from each named method's energies on r²SCAN+rVV10's structures, with a value for each temperature. The spread is the range of the methods' logarithms. rev-vdW-DF2 and optB88-vdW are close kin, so their agreement shows little. Gases are ideal, with their translation, rigid rotation, symmetry number and spin. Calculated vibrations are r²SCAN+rVV10's harmonic ones, of the whole molecule and of the surface's light atoms that it engages. A small imaginary one counts as real, and any under 50 cm⁻¹ is raised to that. Estimated vibrations come from a rule of ours, which turns a gas's rigid motions into soft vibrations and is fitted to calculated ones, so their prefactors are only typical ones. On 919 calculated states, most of them outside that fit, it misses the free energy's thermal part by 12% on average (about 13-fold in a rate at 280 °C), and by far more with bulky ligands, so it's shifted to match a like calculated state where there is one. Every site is taken to cover 0.2 nm², to match the calculated one, to ignore its neighbours and to trap each molecule that strikes it while it's empty. Desorption follows from that by detailed balance. “At once” marks a constant over kT/h, about 10¹³ s⁻¹, where this theory fails and no spread is given. A reaction's rate is how fast an unreacted site is converted for good, if that were its only reaction. A product can fall back until its by-product leaves, or until a further step uses it up, which is assumed to take a second. Only the time that a site spends unreacted is counted, so a rate can exceed that step's. The rate includes the wait for a molecule, so it can't exceed the collisions, and methods that all reach that limit may still differ on the barrier. Tunnelling, other conformers and a weakly bound molecule's free gliding are left out, so the spread isn't the whole error. These are single steps on an ideal face, and not rates of growth.", "celsius": [150, 250, 350, 450], "gas_pressure_Pa": 10, "log10_collisions_with_a_site_per_second": [4.2, 4.1, 4.1, 4.0], "the_whole_molecule": {"vibrations": "calculated", "entropy_of_adsorption_J_per_mol_K_at_250_C_and_1_bar": -195, "desorption": {"log10_prefactor_per_second_at_250_C": 18.1, "arrhenius_activation_energy_eV_at_250_C": {"r²SCAN+rVV10": 0.79, "rev-vdW-DF2": 0.66, "optB88-vdW": 1.04, "HSE06-D3(BJ)": 0.82}, "log10_rate_constant_per_second": {"r²SCAN+rVV10": [8.7, 10.5, 11.7, 12.5], "rev-vdW-DF2": [10.2, 11.7, 12.7, "at once"], "optB88-vdW": [5.7, 8.1, 9.7, 10.8], "HSE06-D3(BJ)": [8.3, 10.2, 11.4, 12.3], "spread": [4.5, 3.6, 3.0, null]}}, "log10_share_of_sites_taken_if_it_did_not_react": {"r²SCAN+rVV10": [-4.5, -6.4, -7.6, -8.5], "rev-vdW-DF2": [-6.0, -7.6, -8.6, -9.4], "optB88-vdW": [-1.6, -4.0, -5.6, -6.8], "HSE06-D3(BJ)": [-4.2, -6.1, -7.4, -8.3], "spread": [4.4, 3.6, 3.0, 2.6]}}, "reactions": [{"equation": "Ru(PhEt)(Et-chd) → Ru(PhEt)* + Et-chd, with further changes of bonds", "note": "A constrained structure stands in for its transition state, so its rate is rough.", "vibrations": "calculated and estimated", "over_its_transition_state_from_the_bound_molecule": {"log10_prefactor_per_second_at_250_C": 12.8, "arrhenius_activation_energy_eV_at_250_C": {"r²SCAN+rVV10": 2.7, "rev-vdW-DF2": 2.76, "optB88-vdW": 2.55, "HSE06-D3(BJ)": 2.68}, "log10_rate_constant_per_second": {"r²SCAN+rVV10": [-19.3, -13.2, -9.0, -6.0], "rev-vdW-DF2": [-20.0, -13.7, -9.5, -6.4], "optB88-vdW": [-17.6, -11.8, -7.8, -5.0], "HSE06-D3(BJ)": [-19.1, -13.0, -8.9, -5.9], "spread": [2.4, 1.9, 1.7, 1.4]}}, "log10_chance_that_a_colliding_molecule_reacts_before_it_leaves": {"r²SCAN+rVV10": [-28.0, -23.7, -20.7, -18.5], "rev-vdW-DF2": [-30.2, -25.4, -22.2, -19.8], "optB88-vdW": [-23.3, -19.9, -17.5, -15.8], "HSE06-D3(BJ)": [-27.4, -23.2, -20.3, -18.2], "spread": [6.9, 5.5, 4.7, 4.0]}, "log10_rate_per_site_per_second_if_it_were_the_only_reaction": {"r²SCAN+rVV10": [-23.8, -19.6, -16.6, -14.5], "rev-vdW-DF2": [-26.0, -21.3, -18.1, -15.7], "optB88-vdW": [-19.2, -15.8, -13.4, -11.7], "HSE06-D3(BJ)": [-23.3, -19.1, -16.2, -14.1], "spread": [6.8, 5.5, 4.7, 4.0]}}, {"equation": "O–H* + Ru(PhEt)(Et-chd) → O–Ru(PhEt)(Et-chd·H)*", "note": "By r²SCAN+rVV10 at 150 °C its product mostly falls back, so its rate rests on the assumed further step, and would be higher if that is quicker.", "vibrations": "calculated", "over_its_transition_state_from_the_bound_molecule": {"log10_prefactor_per_second_at_250_C": 12.8, "arrhenius_activation_energy_eV_at_250_C": {"r²SCAN+rVV10": 1.89, "rev-vdW-DF2": 1.9, "optB88-vdW": 1.79, "HSE06-D3(BJ)": 2.0}, "log10_rate_constant_per_second": {"r²SCAN+rVV10": [-9.7, -5.4, -2.5, -0.3], "rev-vdW-DF2": [-9.8, -5.4, -2.5, -0.4], "optB88-vdW": [-8.5, -4.4, -1.6, 0.4], "HSE06-D3(BJ)": [-11.0, -6.4, -3.4, -1.1], "spread": [2.5, 2.0, 1.8, 1.5]}}, "log10_reverse_rate_constant_per_second": {"r²SCAN+rVV10": [6.9, 8.2, 9.1, 9.8], "rev-vdW-DF2": [7.8, 9.0, 9.8, 10.3], "optB88-vdW": [7.2, 8.5, 9.3, 10.0], "HSE06-D3(BJ)": [6.9, 8.2, 9.1, 9.8], "spread": [0.9, 0.8, 0.7, 0.5]}, "log10_rate_of_first_reaching_its_product_per_site_per_second": {"r²SCAN+rVV10": [-14.2, -11.7, -10.1, -8.8], "rev-vdW-DF2": [-15.8, -13.0, -11.1, -9.7], "optB88-vdW": [-10.0, -8.4, -7.2, -6.4], "HSE06-D3(BJ)": [-15.2, -12.5, -10.7, -9.4], "spread": [5.8, 4.6, 3.9, 3.3]}, "log10_rate_per_site_per_second_if_it_were_the_only_reaction": {"r²SCAN+rVV10": [-21.1, -20.0, -19.2, -18.6], "rev-vdW-DF2": [-23.6, -22.0, -20.9, -20.1], "optB88-vdW": [-17.3, -16.9, -16.6, -16.4], "HSE06-D3(BJ)": [-22.0, -20.7, -19.8, -19.2], "spread": [6.3, 5.1, 4.3, 3.7]}}, {"equation": "O–H* + Ru(PhEt)(Et-chd) → O–Ru(Et-chd)(PhEt·H)*", "note": "By r²SCAN+rVV10 at 150 °C its product mostly falls back, so its rate rests on the assumed further step, and would be higher if that is quicker.", "vibrations": "calculated and estimated", "over_its_transition_state_from_the_bound_molecule": {"log10_prefactor_per_second_at_250_C": 11.7, "log10_rate_constant_per_second": {"r²SCAN+rVV10": [-13.6, -8.8, -5.5, -3.1], "rev-vdW-DF2": [-14.0, -9.1, -5.8, -3.4], "optB88-vdW": [-12.9, -8.2, -5.0, -2.7], "HSE06-D3(BJ)": [-15.6, -10.4, -6.8, -4.3], "spread": [2.7, 2.2, 1.8, 1.6]}}, "log10_rate_per_site_per_second_if_it_were_the_only_reaction": {"r²SCAN+rVV10": [-24.1, -22.4, -21.2, -20.4], "rev-vdW-DF2": [-27.0, -24.8, -23.2, -22.1], "optB88-vdW": [-21.0, -19.9, -19.1, -18.6], "HSE06-D3(BJ)": [-25.7, -23.7, -22.3, -21.3], "spread": [6.0, 4.9, 4.1, 3.5]}}]}, "notes_on_the_results": {"doubts": ["The bound molecule comes within 2.6 Å of its periodic image, so its energy includes that contact."]}, "run_times": ["placing of the adsorbate's starts, by geometry alone: 7 s on 4 vCPUs (AMD EPYC).", "relaxations with a learned potential, and not DFT, 2 runs (171 atoms): 2 to 67 s each on one shared H100.", "anneals by molecular dynamics, and relaxations with a learned potential, and not DFT, 6 runs (151 to 171 atoms): 45 to 85 s each on one shared H100.", "search for poses with the learned potential PET-MAD-S 1.6.0 and D3 (171 atoms): 1,678 s on 16 vCPUs (Intel Xeon).", "r²SCAN+rVV10 relaxation, with the learned potential PET-MAD choosing the steps, 18 runs (132 to 171 atoms): 39 to 302 s each on 16 vCPUs (AMD EPYC, Intel Xeon).", "r²SCAN+rVV10 single point, with a search for lower electronic states, 39 runs (132 to 171 atoms): 46 to 527 s each on 16 vCPUs (AMD EPYC, Intel Xeon).", "r²SCAN+rVV10 relaxation of a molecule in the DFT code, with the learned potential PET-MAD choosing the steps (39 atoms): 83 s on 16 vCPUs (AMD EPYC).", "r²SCAN+rVV10 single point of a molecule in the DFT code, with a search for lower electronic states (39 atoms): 59 s on 16 vCPUs (AMD EPYC).", "search for the step's paths with the learned potential PET-MAD and D3(BJ), 3 runs (171 atoms): 6,469 to 12,100 s each on 16 vCPUs (AMD EPYC, Intel Xeon).", "first guesses at the step's saddles with the learned potential PET-MAD and D3(BJ), 3 runs (171 atoms): 624 to 888 s each on 16 vCPUs (AMD EPYC, Intel Xeon).", "searches for saddles and their ends with a learned potential, and not DFT, 9 runs (171 atoms): 48 to 567 s each on one shared H100.", "turning groups about their bonds, with no energies, 3 runs: 4 s each on 4 vCPUs (AMD EPYC).", "checks of the proposed structures with the learned potential PET-MAD and D3(BJ), 3 runs (171 atoms): 299 to 695 s each on 8 vCPUs (AMD EPYC).", "r²SCAN+rVV10 search for saddles and their ends in the DFT code, with the learned potential PET-MAD choosing the steps, 5 runs (171 atoms): 441 to 5,761 s each on 32 vCPUs (AMD EPYC, Intel Xeon).", "r²SCAN+rVV10 search for saddles and their ends in the DFT code, with the learned potential PET-MAD choosing the steps, 4 runs (171 atoms): 1,149 to 7,651 s each on 16 vCPUs (AMD EPYC, Intel Xeon).", "rev-vdW-DF2 single point of a molecule in the DFT code, with a search for lower electronic states (39 atoms): 35 s on 16 vCPUs (AMD EPYC).", "optB88-vdW single point of a molecule in the DFT code, with a search for lower electronic states (39 atoms): 29 s on 16 vCPUs (AMD EPYC).", "HSE06-D3(BJ) single point of a molecule in the DFT code, with a search for lower electronic states (39 atoms): 11 s on one H200.", "rev-vdW-DF2 single point, with a search for lower electronic states, 6 runs (132 to 171 atoms): 39 to 134 s each on 16 vCPUs (AMD EPYC, Intel Xeon).", "optB88-vdW single point, with a search for lower electronic states, 6 runs (132 to 171 atoms): 45 to 198 s each on 16 vCPUs (AMD EPYC, Intel Xeon).", "HSE06-D3(BJ) single point, with a search for lower electronic states, 6 runs (132 to 171 atoms): 192 to 823 s each on 16 vCPUs (AMD EPYC, Intel Xeon).", "rev-vdW-DF2 single points on 4 structures in the DFT code, with a search for lower electronic states, 3 runs (171 atoms): 364 to 1,495 s each on 16 vCPUs (AMD EPYC, Intel Xeon).", "optB88-vdW single points on 4 structures in the DFT code, with a search for lower electronic states, 3 runs (171 atoms): 286 to 913 s each on 16 vCPUs (AMD EPYC, Intel Xeon).", "HSE06-D3(BJ) single points on 4 structures in the DFT code, with a search for lower electronic states, 3 runs (171 atoms): 960 to 2,694 s each on 16 vCPUs (AMD EPYC, Intel Xeon).", "search for the lowest product with the learned potential PET-MAD and D3(BJ) (171 atoms): 661 s on 16 vCPUs (Intel Xeon).", "r²SCAN+rVV10 relaxation of a molecule in the DFT code, with the learned potential PET-MAD choosing the steps (20 atoms): 47 s on 8 vCPUs (Intel Xeon).", "r²SCAN+rVV10 single point of a molecule in the DFT code, with a search for lower electronic states (20 atoms): 87 s on 8 vCPUs (Intel Xeon).", "r²SCAN+rVV10 search near a path's top in the DFT code, with the learned potential PET-MAD choosing the steps (171 atoms): 609 s on 16 vCPUs (Intel Xeon).", "ωB97M-V single point, with a search for lower electronic states, 5 runs (132 to 171 atoms): 401 to 1,107 s each on 16 vCPUs (AMD EPYC, Intel Xeon).", "ωB97M-V single point of a molecule in the DFT code, with a search for lower electronic states (39 atoms): 32 s on one H100.", "rev-vdW-DF2 single point of a molecule in the DFT code, with a search for lower electronic states (20 atoms): 61 s on 8 vCPUs (Intel Xeon).", "optB88-vdW single point of a molecule in the DFT code, with a search for lower electronic states (20 atoms): 59 s on 8 vCPUs (Intel Xeon).", "HSE06-D3(BJ) single point of a molecule in the DFT code, with a search for lower electronic states (20 atoms): 78 s on 16 vCPUs (Intel Xeon).", "ωB97M-V single point of a molecule in the DFT code, with a search for lower electronic states (20 atoms): 180 s on 16 vCPUs (Intel Xeon).", "rev-vdW-DF2 single points on 5 structures in the DFT code, with a search for lower electronic states (171 atoms): 238 s on 16 vCPUs (AMD EPYC).", "optB88-vdW single points on 5 structures in the DFT code, with a search for lower electronic states (171 atoms): 739 s on 16 vCPUs (Intel Xeon).", "HSE06-D3(BJ) single points on 5 structures in the DFT code, with a search for lower electronic states (171 atoms): 2,464 s on 16 vCPUs (Intel Xeon).", "r²SCAN+rVV10 force constants by finite differences in the DFT code, 19 runs (39 to 171 atoms): 224 to 2,569 s each on 16 vCPUs (AMD EPYC, Intel Xeon)."]}